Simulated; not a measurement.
{"formula": "Hf2Pd3Cu3", "space_group": "R32", "property": "plasma frequency and Fermi velocity", "method": {"name": "r²SCAN", "program": "The DFT code and BoltzTraP2 26.3.1", "known_error": "In our tests on 28 metals, its plasma frequencies missed the measured ones by 13% in the median and were mostly too high, most of all in the magnets Fe and FeSn, at 1.7 and 2.6 times the measured."}, "notes": ["BoltzTraP2 interpolated the bands from 213 irreducible k-points. The sums over the Fermi surface are at 300 K, without spin–orbit coupling. The plasma frequency is Drude's, unscreened. All electrons are taken to have one mean free path λ, which isn't calculated. Correlations that make electrons heavier are left out."], "values": {"plasma_frequency_eV": 3.78, "rms_fermi_velocity_1e5_m_per_s": 4.22, "resistivity_times_mean_free_path_1e-16_ohm_m2": 16.2, "lowest_plasma_frequency_eV": 3.62, "highest_plasma_frequency_eV": 3.86, "resistivity_times_mean_free_path_along_best_axis_1e-16_ohm_m2": 16.1, "resistivity_times_mean_free_path_along_worst_axis_1e-16_ohm_m2": 16.3}, "structure": {"cell": {"a": 7.183, "c": 8.1}, "sites": [["Hf", "6c", 0, 0, 0.2667], ["Pd", "9d", 0.7458, 0, 0], ["Cu", "9e", 0.2841, 0, 0.5]], "relaxed_in": "r²SCAN", "starting_structure": "a calculated one from the Alexandria database"}, "ground_state": {"method": "r²SCAN", "program": "dft", "energy_above_hull_meV_per_atom": 50, "magnetic_order": "none"}, "notes_on_the_results": {"notes": ["The plasma frequency is 3.86 eV in the ab plane and 3.62 along c, with a root mean square of 3.78. On their own k-mesh, these sums have 0.46 states per eV and atom at the Fermi level.", "The resistivity times λ is 16.1 × 10⁻¹⁶ Ω m² in the ab plane and 16.3 along c, with a harmonic mean of 16.2."]}, "run_times": {"this_property": ["r²SCAN single point with band energies (8 atoms, 500 k-points, bands at 88 k-points): 24 s on 4 vCPUs (AMD EPYC).", "r²SCAN single point with band energies, 2 runs (8 atoms, 500 k-points): 11 s (bands at 213 k-points) and 24 s (bands at 320 k-points) on 16 vCPUs (AMD EPYC).", "BoltzTraP2, band interpolation and Boltzmann transport, 2 runs (8 atoms, 4 bands): 3 s (213 irreducible k-points) and 4 s (88 irreducible k-points) on 4 vCPUs (AMD EPYC).", "Together these used 11 vCPU-minutes."]}}